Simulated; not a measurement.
{"formula": "CsPu(AsO4)2", "space_group": "P-3", "property": "magnetic ground state among collinear orders", "method": {"name": "r²SCAN+U (U = 1 eV on Pu)", "program": "dft", "known_error": "Our tests don't give its error for the magnetic order of a compound of Np or Pu, and it can choose the wrong order, or give one to a crystal that really has none."}, "notes": ["The moments are spins alone, and a site's is that within a sphere whose radius is about 0.4 of its atom's shortest bond.", "A label such as O2 counts that element's sites, in the structure's order.", "The values with spin–orbit coupling rest on a further run, with no atom moved and the spins started along c. All the others leave it out. A small change in an actinide's spin doesn't show that the coupling matters little.", "The moments on plutonium are the spins alone, without the orbital moment, which opposes the spin and is usually as large or larger. The real moments on plutonium, and their order, may be quite different, or they may vanish."], "caution": "Some of these results are doubtful; see the notes after them.", "structure": {"cell": {"a": 5.258, "c": 9.414}, "sites": [["Cs", "1a", 0, 0, 0], ["Pu", "1b", 0, 0, 0.5], ["As", "2d", "1/3", "2/3", 0.2933], ["O", "2d", "1/3", "2/3", 0.1201], ["O", "6g", 0.0539, 0.3483, 0.3635]], "relaxed_in": "r²SCAN+U (U = 1 eV on Pu)", "starting_structure": "a calculated one from the Alexandria database"}, "values": {"magnetic_order": "ferromagnetic", "kind_of_order_is_decided_in_this_method": false, "net_moment_μB_per_formula_unit": 3.0, "magnetisation_T": 0.16, "site_moments_μB": {"Pu": 2.82, "O2": -0.03}, "with_spin_orbit": {"sizes_of_spin_moments_μB": {"Pu": 2.62}, "net_spin_moment_μB_per_formula_unit": 2.85}, "without_it_on_the_same_k_points": {"sizes_of_spin_moments_μB": {"Pu": 2.82}, "net_spin_moment_μB_per_formula_unit": 3.0}, "list_of_orders": [{"order": "spins opposed in none of the Pu–Pu pairs at 5.26 Å and all at 9.41 Å", "energy_meV_per_magnetic_atom": -0.2}, {"order": "parallel spins", "energy_meV_per_magnetic_atom": 0}, {"order": "spins opposed in 2/3 of the Pu–Pu pairs at 5.26 Å and all at 9.41 Å", "energy_meV_per_magnetic_atom": 0.9}, {"order": "spins opposed in 2/3 of the Pu–Pu pairs at 5.26 Å and none at 9.41 Å", "energy_meV_per_magnetic_atom": 1.1}]}, "ground_state": {"method": "r²SCAN+U", "program": "dft", "energy_above_hull_meV_per_atom": 31}, "notes_on_the_results": {"notes": ["By their coarse meshes of k-points, the list's energies can be several meV off.", "The magnetic order is undecided, since the lowest states are too close to rank with confidence. One of them has opposed spins and no net moment, and the values are for another.", "This is the lowest state found from five collinear starts. The list's distances and energies, per Pu, are from rougher runs with fewer k-points, on the structure relaxed from parallel spins. With the full k-points, and relaxed only where that promised a gain, the best other state lies within 0.1 meV per Pu of it. The gap depends on the order: in r²SCAN+U and on the same k-points, another state, with opposed spins and no net moment, has a gap that is 0.05 eV wider. The list leaves out the state without moments, which lies at +2368.", "The electrons with a U may settle in several states, and this is the lowest that a search found in this cell. A run that starts from free atoms' orbitals, with high parallel spins, ends instead in a metal. That lies 46 meV per atom above the lowest state that a search of the orbitals finds, with both on a starting guess that a learned potential had relaxed and DFT hadn't."]}}